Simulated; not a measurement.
{"formula": "C9H11NO6S", "space_group": "P-1", "property": "band gap under pressure", "method": {"name": "r²SCAN+rVV10, from cells of slightly less and more volume with the shape and atoms relaxed, at 0 K", "program": "dft", "known_error": "In our tests of r²SCAN on nine mostly stiff crystals without moments, the gap's dE/d ln V was on average 1.0 eV from the measured one and its dE/dP 7 meV per GPa, though a soft crystal's error per GPa can be many times that."}, "notes": ["Its molecules, chains or layers are only weakly bound to one another, so the modulus, and any slope per GPa, is rough.", "The remaining notes are on the crystal's structure and ground state.", "In a crystal of molecules, the gap in r²SCAN+rVV10 was typically 35 to 45% narrower than by G₀W₀ in our tests."], "caution": "Some of these results are doubtful; see the notes after them.", "values": {"gap_slope_with_pressure_meV_per_GPa": -3.3, "gap_slope_with_log_volume_eV": 0.05, "least_direct_gap_slope_with_log_volume_eV": 0.22, "hydrostatic_bulk_modulus_GPa": 14.1}, "structure": {"cell": {"a": 6.453, "b": 8.016, "c": 10.714, "alpha": 100.18, "beta": 102.31, "gamma": 106.64}, "sites": [["C", "2i", 0.0327, 0.195, 0.2474], ["C", "2i", 0.0575, 0.3662, 0.2275], ["C", "2i", 0.1025, 0.1775, 0.3733], ["C", "2i", 0.1979, 0.3302, 0.4817], ["C", "2i", 0.2225, 0.5016, 0.4556], ["C", "2i", 0.2704, 0.3203, 0.6129], ["C", "2i", 0.3219, 0.6612, 0.5593], ["C", "2i", 0.364, 0.476, 0.7126], ["C", "2i", 0.3898, 0.6454, 0.6869], ["H", "2i", 0.0037, 0.3904, 0.1316], ["H", "2i", 0.0408, 0.9194, 0.8373], ["H", "2i", 0.0875, 0.0455, 0.3904], ["H", "2i", 0.1582, 0.6333, 0.3084], ["H", "2i", 0.1832, 0.262, 0.9217], ["H", "2i", 0.257, 0.191, 0.6336], ["H", "2i", 0.2809, 0.1553, 0.0142], ["H", "2i", 0.4242, 0.4715, 0.8139], ["H", "2i", 0.4186, 0.9184, 0.6066], ["H", "2i", 0.4629, 0.698, 0.0466], ["H", "2i", 0.4653, 0.7663, 0.7671], ["O", "2i", 0.0881, 0.7674, 0.1959], ["O", "2i", 0.2327, 0.9488, 0.0552], ["O", "2i", 0.3062, 0.6682, 0.0639], ["O", "2i", 0.3179, 0.2683, 0.9875], ["O", "2i", 0.3452, 0.8176, 0.5259], ["O", "2i", 0.4919, 0.9301, 0.25], ["N", "2i", 0.1502, 0.5107, 0.3288], ["S", "2i", 0.2808, 0.8399, 0.1454]], "relaxed_in": "r²SCAN+rVV10", "starting_structure": "a measured one from the Crystallography Open Database"}, "ground_state": {"method": "r²SCAN+rVV10", "program": "dft", "energy_above_hull_meV_per_atom": 162, "band_gap_eV": 2.35, "magnetic_order": "none"}, "notes_on_the_results": {"notes": ["With 2% less and more volume (steps of 0.02 in ln V), and the shape and atoms relaxed, the pressure changes by +0.31 and −0.25 GPa, which is a bulk modulus of 14.1 GPa. Each 1% of volume changes a by 0.25%, b by 0.37% and c by 0.53%, and the angles too.", "The r²SCAN+rVV10 gap changes by 0 meV when squeezed and by +2 meV when stretched, so dE/d ln V is 0.05 eV and dE/dP is −3.3 meV per GPa. The two sides differ, so that slope is rough.", "The least direct gap changes by −4 meV when squeezed and by +5 meV when stretched, so its dE/d ln V is 0.22 eV and its dE/dP is −15.8 meV per GPa.", "A slope of under 1 eV in the volume is within the method's error, so even its sign is unsure.", "The remaining notes are on the crystal's structure and ground state.", "Its volume ends 6% smaller than in the measured structure from which it began. The calculation leaves out thermal and zero-point expansion."]}, "run_times": {"this_property": ["r²SCAN+rVV10 relaxation in a fixed cell, 11 runs (56 atoms, 90 k-points): from 29 s (1 step) to 3.9 min (9 steps) on 16 vCPUs, summing to 19 min.", "r²SCAN+rVV10 single point with band energies, 3 runs (56 atoms, 24 k-points, bands at 47 k-points): 14 to 21 s each on 16 vCPUs (Intel Xeon), summing to 54 s.", "Together these used 5.3 vCPU-hours."]}}